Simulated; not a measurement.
{"formula": "NaSn3SbTe5", "space_group": "R3m", "property": "refractive index and optical absorption", "method": {"name": "r²SCAN+rVV10 by independent particles, moved to HSE06's gap, without excitons, local fields, phonons or spin–orbit coupling", "program": "dft", "known_error": "In our test on PbTe, whose gap spin–orbit coupling nearly closes, this method falsely made it a solar cell of 28% efficiency."}, "notes": ["If p, d or f levels of Sb and Te form a band edge, spin–orbit coupling mixes them, which can brighten a weak or forbidden transition, though not one that parity forbids, and can shrink the spread between polarisations.", "The remaining notes are on the crystal's structure and ground state.", "Without spin–orbit coupling, a narrow gap in r²SCAN+rVV10 of a compound of Sb, Te, Hg or Tl can be too wide as well as too narrow.", "With spin–orbit coupling a gap in r²SCAN+rVV10 is usually too narrow, so it needn't be nearer the real one than the gap without."], "caution": "Some of these results are doubtful; see the notes after them.", "values": {"refractive_index_at_long_wavelengths": 5.31, "electronic_permittivity": 28.2, "refractive_index_at_589_nm": 5.44, "refractive_index_at_589_nm_by_polarisation": {"across c": 5.09, "along c": 6.09}, "birefringence_at_long_wavelengths": 0.504, "birefringence_at_589_nm": 1.0, "abbe_number": null, "onset_of_direct_absorption_at_1_per_μm_eV": 0.49, "onset_above_band_gap_eV": 0.19, "onset_of_direct_absorption_at_10_per_μm_eV": 1.18, "direct_absorption_at_589_nm_per_μm": 93, "efficiency_of_an_ideal_solar_cell_0.5_μm_thick_by_direct_absorption_percent": 4.6}, "structure": {"cell": {"a": 4.427, "c": 56.178}, "sites": [["Na", "3a", 0, 0, 0], ["Sn", "3a", 0, 0, 0.1985], ["Sn", "3a", 0, 0, 0.3974], ["Sn", "3a", 0, 0, 0.7977], ["Sb", "3a", 0, 0, 0.5999], ["Te", "3a", 0, 0, 0.1017], ["Te", "3a", 0, 0, 0.2977], ["Te", "3a", 0, 0, 0.5021], ["Te", "3a", 0, 0, 0.7014], ["Te", "3a", 0, 0, 0.9022]], "relaxed_in": "r²SCAN+rVV10", "starting_structure": "a calculated one, made by putting other elements into a structure from the Materials Project or the Crystallography Open Database and relaxing it with the learned potential PET-OMat"}, "ground_state": {"method": "r²SCAN+rVV10", "program": "dft", "energy_above_hull_meV_per_atom": 2, "magnetic_order": "none"}, "notes_on_the_results": {"notes": ["Spin–orbit coupling takes much of HSE06's gap, so this spectrum, which lacks it, may be far from the real one.", "Every transition is moved up by 0.11 eV, which makes the least direct gap 0.30 eV, as in HSE06. That is also its band gap.", "The transition across r²SCAN+rVV10's least direct gap, at Γ, is weak: its Kane energy 2|p|²/m is 0.26 eV, as a mean over polarisations (0.00 across c and 0.77 along c). The first transition at that point whose mean Kane energy is 1 eV or more lies 0.39 eV higher.", "Some polarisation reaches 1 per μm at 0.48 eV, and at 0.72 eV all of them do, a spread of 0.24 eV. By axis, it is first reached at 0.48 eV across c and 0.72 eV along c. In between, the strongest absorption falls back to 1.5 per μm, at 0.64 eV.", "Up to 7 eV, the mean ε₂, smoothed by 0.1 eV, has a peak of 46 at 2.1 eV.", "Light of 589 nm lies above the direct gap, so the index there is the real part of a complex one, which we haven't tested and which can change fast with the wavelength. The mean index doesn't rise from 656 nm to 486, where it is 5.95 and 3.52, so it has no Abbe number.", "Sunlight (AM1.5G) offers 69.0 mA/cm² above the band gap of 0.30 eV, of which a film 500 nm thick on a mirror, with no reflection at its front, absorbs 65.5. With only the radiative loss of a perfect absorber with that gap, a film's efficiency would be 4.6%.", "Spin–orbit coupling, which is left out, narrows the least direct gap by 0.24 eV, and may move the onsets by as much. A solar cell's efficiency could be far from this one.", "Spin–orbit coupling may invert these bands, which would make this spectrum's edge false.", "The onsets share the error of HSE06's gap. In our tests on 27 semiconductors to which it gave under 1 eV, HSE06 missed the measured gap by 0.2 eV on average."]}, "run_times": {"this_property": ["HSE06 single point with band energies, 3 runs (10 atoms, 64 k-points): from 45 s to 84 s (both of those: bands at 3 k-points) on 16 vCPUs, summing to 3.1 min.", "r²SCAN+rVV10 single point with independent-particle optics (10 atoms, 128 k-points, 129 bands, k·p interpolation between the k-points): 1.8 min on 4 vCPUs (Intel Xeon).", "r²SCAN+rVV10 single point with independent-particle optics (10 atoms, 128 k-points, 1 k-point for the optics, 14 empty bands): 98 s on 4 vCPUs (Intel Xeon).", "Together these used 64 vCPU-minutes."]}}